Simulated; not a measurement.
{"formula": "Zr2IrSi2", "space_group": "Immm", "property": "optical response and colour of a metal", "method": {"name": "r²SCAN", "program": "dft", "known_error": "In our tests on 21 metals, its reflectance near 633 nm missed the measured one by 4 percentage points in the median, but by 19 to 28 in copper, TiN and AuAl₂, and in an earlier test by 38 in VN."}, "notes": ["The spectrum is that of independent particles, without local fields or spin–orbit coupling. The free electrons' damping isn't calculated, but taken as 0.1 eV. The transitions between bands are smeared by 0.1 eV, and their lifetimes, which would smooth peaks and dips, are left out.", "A reflectance is a flat surface's at normal incidence, and the colour is that of its mirror reflection in daylight. They and ε are means over polarisations. The film is free-standing and has that mean ε, and the sunlight is AM1.5G. The sphere is far smaller than the wavelength, and a value for a range is a mean over photon energy.", "The lowest plasmon is taken as the first energy at which ε₁ rises through zero with an ε₂ under 2, or under 5 if that zero is sharp. The strongest peak of energy loss can lie far higher. Over 8 eV ε₁ often grazes zero, so the plasmon can be many eV wide, and another zero could have counted. Its energy hasn't been tested against measurement."], "structure": {"cell": {"a": 3.79, "b": 5.313, "c": 8.302}, "sites": [["Zr", "4i", 0, 0, 0.2932], ["Ir", "2b", 0, 0.5, 0.5], ["Si", "4g", 0, 0.2742, 0]], "relaxed_in": "r²SCAN", "starting_structure": "a calculated one from the Alexandria database"}, "values": {"unscreened_plasma_energy_of_free_electrons_eV": 3.53, "least_unscreened_plasma_energy_over_polarisations_eV": 2.78, "polarisation_of_plasmon_and_onset": "along a", "lowest_plasmon_eV": 19.08, "interband_onset_eV": null, "reflectance_percent": {"450 nm": 45, "550 nm": 49, "633 nm": 50, "650 nm": 50}, "permittivity_at_633_nm": {"ε1": 2.5, "ε2": 18}, "interband_ε2": {"0.5 eV": 45, "0.75 eV": 34, "1 eV": 35, "1.25 eV": 33, "1.5 eV": 26, "2 eV": 17, "3 eV": 11, "5 eV": 11}, "colour_CIELAB": {"L*": 75, "a*": -2, "b*": 4, "C*": 4}, "sunlight_absorbed_by_an_opaque_piece_percent": 46, "daylight_through_a_10_nm_film_percent": 26, "width_of_hyperbolic_range_eV": 0.0, "absorption_of_a_small_sphere_in_water_um2_per_um3": {"400 to 700 nm": 15, "700 to 1350 nm": 4.8}, "mean_interband_ε2_from_800_to_2500_nm": 34}, "ground_state": {"method": "r²SCAN", "program": "dft", "energy_above_hull_meV_per_atom": 34, "magnetic_order": "none"}, "notes_on_the_results": {"notes": ["The free electrons' plasma energy is 3.53 eV (4.5 along a, 3.0 along b and 2.8 along c). The plasmon is given for light polarised along a, where the crystal conducts best. That polarisation's ε₁ first rises through zero at 2.74 eV, but with an ε₂ of 12 that is too damped to count as a plasmon. The lowest zero that is sharp, or has little loss, is the plasmon at 19.08 eV.", "For light polarised along a, the ε₂ of the transitions between bands is already over 1 at 0.3 eV, the lowest energy that is looked at, so no onset is given. A clear window, in which it stays under 1 just above the plasmon, is looked for only where the plasmon lies under 5 eV.", "At 633 nm, by axis, ε is −1.7 + 18i along a, 5.3 + 20i along b and 4.0 + 15i along c. Depending on the polarisation, it reflects 54% along a, 50% along b and 45% along c, a contrast of 9 points.", "The absorption of a small sphere of it in water has no strong, clear peak between 0.5 and 5 eV, but rises to 37 μm² per μm³ by 5 eV. The sphere's plasmon needs ε₁ near −3.5 and a small ε₂.", "From 0.47 eV to 2.85 eV, ε₁ is negative for one polarisation and positive for another, and that is the widest of several such stretches. But to count as hyperbolic it has to be larger in size than ε₂ in both, and no such range is 0.05 eV wide. Within that stretch it comes nearest at 0.65 eV, where ε is −26 + 58i along a, 5.3 + 44i along b and 9.5 + 20i along c.", "The remaining notes are on the crystal's structure and ground state.", "Another structure of this formula, one from Alexandria in space group P4/mbm, lies 21 meV per atom below the crystal."]}, "run_times": {"this_property": ["r²SCAN single point with independent-particle optics (5 atoms, 768 k-points, 384-point k-mesh for the optics, 67 bands, k·p interpolation between the k-points): 48 s on 4 vCPUs (Intel Xeon)."]}}